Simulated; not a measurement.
{"formula": "VPdAu", "space_group": "I4mm", "property": "magnetic moments under pressure", "method": {"name": "r²SCAN, from cells of slightly less and more volume with the shape and atoms relaxed, at 0 K", "program": "dft", "known_error": "In our tests of r²SCAN on three strongly magnetic metals, the net moment's fall with pressure was within 12% of the measured one in two of them, but three times too small in YFe₂, and in 29 crystals whose d ln m/d ln V was 1 or more, another meta-GGA found no magnetic order in half, and typically differed by a factor of two in the rest."}, "notes": ["r²SCAN can give V, Cr or Mn moments that are too large, or that the real metal lacks, and may then make it far too soft. In one test, on ten metals in which a third or more of the atoms were of those elements and had at least 1 μB, three bulk moduli were 24 to 43% below the measured ones, and the rest within 18%.", "The values leave out spin–orbit coupling.", "The remaining notes are on the crystal's structure and ground state.", "r²SCAN can give a metal moments that are too large, or that the real one lacks, and can choose the wrong order.", "r²SCAN's large moments on V made several metals' volumes over 5% too large in our tests."], "caution": "The crystal's structure or ground state is in some doubt; see the notes after the results.", "values": {"log_moment_slope_with_log_volume": 1.37, "hydrostatic_bulk_modulus_GPa": 154}, "structure": {"cell": {"a": 2.827, "c": 11.675}, "sites": [["V", "2a", 0, 0, 0], ["Pd", "2a", 0, 0, 0.3463], ["Au", "2a", 0, 0, 0.6663]], "relaxed_in": "r²SCAN", "starting_structure": "a calculated one from the Alexandria database"}, "ground_state": {"method": "r²SCAN", "program": "dft", "energy_above_hull_meV_per_atom": 25, "magnetic_order": "antiferromagnetic"}, "notes_on_the_results": {"notes": ["With 2% less and more volume (steps of 0.02 in ln V), and the shape and atoms relaxed, in the same magnetic order, the pressure changes by +3.24 and −2.90 GPa, which is a bulk modulus of 154 GPa. Each 1% of volume changes a by 0.39% and c by 0.21%.", "The integral of the spin density's size, which is 0.70 μB per atom, changes by −2.79% when squeezed and by +2.71% when stretched, so d ln m/d ln V is 1.37.", "The remaining notes are on the crystal's structure and ground state.", "The crystal lies 25 meV per atom above another structure of this formula, one from Alexandria in space group C2/c.", "In its magnetic order, a distortion strains the crystal by up to 0.3%, which is averaged out in the structure that is given."]}, "run_times": {"this_property": ["r²SCAN relaxation in a fixed cell, 6 runs (6 atoms, 900 k-points, spin-polarised): from 11 s (3 steps) to 51 s (4 steps) on 16 vCPUs, summing to 2.8 min."]}}